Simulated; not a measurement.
{"formula": "Nb2V3Ir", "space_group": "P6_3/mmc", "property": "relaxed structure and formation energy", "method": {"name": "r²SCAN", "program": "dft", "known_error": "On alloys and other crystals with few anions or none in our tests, it missed measured formation enthalpies by 0.05 eV per atom and volumes by 1.5% on average. Its competing phases and elements may have used any of our builds. Put on one zero, their energies agreed within 0.13 meV per atom in nine of ten, but about one magnetic run in fifty ended in another state."}, "notes": ["A learned potential took the relaxation's first steps, and DFT finished it. No distortion of lower symmetry was looked for, except any that an order of spins or orbitals brings, so the crystal may be unstable against one.", "The values with spin–orbit coupling rest on a further run, with no atom moved. All the others leave it out.", "The hull is built from a list of measured and predicted phases of these elements, in the same method. Most of those were relaxed by a learned potential and then loosely by DFT, which in a few left the potential's cell as it was.", "In our tests the cohesive energies of 22 transition metals missed by 0.4 eV per atom on average, and a compound carries its elements' errors in proportion.", "The states at the Fermi level are averaged over about 0.1 eV.", "The formation energy is relative to bcc Nb, bcc V and fcc Ir.", "Our list of phases has no other structure of this formula, so none was compared."], "structure": {"cell": {"a": 5.01, "c": 8.39}, "sites": [["Nb", "4f", "1/3", "2/3", 0.0559], ["V", "6h", 0.8285, 0.657, 0.25], ["Ir", "2a", 0, 0, 0]], "relaxed_in": "r²SCAN", "before_relaxation": {"source": "a guess, made by putting other elements into another crystal's structure, and relaxing or resizing it with learned potentials", "space_group": "P6_3/mmc", "cell": {"a": 5.017, "c": 8.387}, "sites": [["Nb", "4f", "1/3", "2/3", 0.0613], ["V", "6h", 0.8276, 0.6552, 0.25], ["Ir", "2a", 0, 0, 0]]}}, "values": {"formation_energy_eV_per_atom": -0.374, "energy_above_hull_meV_per_atom": 27, "cohesive_energy_eV_per_atom": 6.04, "band_gap_eV": 0.0, "states_at_fermi_level_per_eV_per_atom": 0.89, "unenhanced_sommerfeld_coefficient_mJ_per_K2_per_mol_of_atoms": 2.11, "density_g_per_cm3": 9.67, "volume_Å3_per_atom": 15.2, "magnetic_order": "none", "formation_energy_with_spin_orbit_eV_per_atom": -0.383, "band_gap_with_spin_orbit_eV": 0.0, "states_at_fermi_level_with_spin_orbit_per_eV_per_atom": 0.89, "dimensions_of_bonding": 3, "is_polar": false, "nearest_neighbours_Å": {"V–V": 2.43, "V–Ir": 2.57, "Nb–V": 2.93}, "neighbours": {"Nb": "9 V (3 at 2.93 and 6 at 2.99 Å), 3 Ir at 2.93 Å and 4 Nb (3 at 3.04 and 1 at 3.26 Å)", "V": "4 V (2 at 2.43 and 2 at 2.58 Å), 2 Ir at 2.57 Å and 6 Nb (2 at 2.93 and 4 at 2.99 Å) [icosahedron]", "Ir": "6 V at 2.57 Å and 6 Nb at 2.93 Å [icosahedron]"}, "lowest_mixture_of_other_formulas": [{"formula": "Nb4V7Ir", "space_group": "Pnnm", "share_of_atoms": 0.5, "formation_energy_eV_per_atom": -0.272, "structure_is_from": "our own calculations"}, {"formula": "V3Ir", "space_group": "Pm-3n", "share_of_atoms": 0.278, "formation_energy_eV_per_atom": -0.563, "structure_is_from": "the Materials Project"}, {"formula": "Nb3Ir", "space_group": "Pm-3n", "share_of_atoms": 0.222, "formation_energy_eV_per_atom": -0.487, "structure_is_from": "the Materials Project"}], "energy_above_that_mixture_meV_per_atom": 27}, "notes_on_the_results": {"notes": ["The relaxed crystal is itself among the listed phases, one built by analogy with a form of Nb₂IrAl₃.", "No lower state came from starting with parallel or opposed spins."]}, "run_times": {"relaxation_and_ground_state": ["The learned potential PET-OMat, first guess at the structure, which DFT may not use (12 atoms): 11 s on 4 vCPUs (AMD EPYC).", "r²SCAN single point, 8 runs (12 atoms): from 8 s (240 k-points, light settings) to 21 s (245 k-points, spin-polarised, light settings) on 4 vCPUs (AMD EPYC), summing to 1.9 min.", "r²SCAN single point, 4 runs (spin-polarised, light settings): from 13 s (12 atoms, 245 k-points) to 28 s (24 atoms, 120 k-points) on 16 vCPUs (AMD EPYC), summing to 78 s.", "r²SCAN relaxation (12 atoms, 320 k-points, 5 steps): 13 s on 16 vCPUs (AMD EPYC).", "r²SCAN single point with band energies (12 atoms, 320 k-points, bands at 125 k-points): 9 s on 16 vCPUs (AMD EPYC).", "r²SCAN single point with density of states (12 atoms, 144 k-points, 1,152-point k-mesh for the density of states): 16 s on 4 vCPUs (AMD EPYC).", "r²SCAN+SOC single point with density of states (12 atoms, 144 k-points, 1,152-point k-mesh for the density of states): 22 s on 16 vCPUs (AMD EPYC).", "Together these used 42 vCPU-minutes."]}}